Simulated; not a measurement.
{"material": "amorphous Si₂N₂O", "defect": "Pb in place of Si", "method": "These results are calculated by density functional theory, in the hybrid HSE06 unless a key names another functional. The film is modelled by 6 periodic cells, with no surface, which were chosen from 32 for a low energy, a wide gap and few dangling bonds. First the learned potential PET-MAD-S 1.6 quenched 1 from the melt at about 60 K/ps, with springs to keep hot anions from pairing; learned NEP potentials quenched 5 from the melt at about 4 K/ps and a chosen density, with springs against gas molecules, and the learned PET-MAD-S 1.6 annealed those. r²SCAN then aged each by keeping whichever of over 100 local disturbances lowered it, and r²SCAN+rVV10 relaxed it to zero stress. Plain r²SCAN then relaxed its atoms once more. Each site is a random Si atom of a cell. The film only relaxes about the defect, and isn't melted or annealed with it, so an impurity that was there during growth may be bonded otherwise. Our plane-wave PAW DFT code relaxed each charge at fixed volume and spin, first in r²SCAN (500 eV) from distorted starts and from the neighbouring charges' structures, and then in HSE06 (450 eV) from the best of those, at the k-point (¼, ¼, ¼), with Γ too for the band edges. Spin–orbit coupling and zero-point motion are left out. Charged cells have Kumagai and Oba's correction, and vertical levels that of Gake et al., both in our own code, with the film's dielectric constants from perturbation theory in r²SCAN, at Γ in one to three of its cells.", "known_error": "In our tests, mostly on vacancies, H and main-group guests in oxides and nitrides, a site's thermodynamic level in HSE06 moved by 0.05 eV in VASP at the same structures (root mean square), by 0.2 in a cell four times as large, and by 0.2 with 60% more starts, which moved a mean of six sites by 0.1. Most hardly moved, and a few by 1 eV or more. Those starts moved HSE06's vertical levels by 0.4 eV, and formation energies in both HSE06 and r²SCAN by 0.2, apart from two sites in Si₃N₄. Where we compared them, HSE06's gaps of such cells lay from about 1.5 eV under measured ones (SiO₂ and AlN) to about 1 over (Nb₂O₅), so whether a level near an edge is in a real film's gap isn't settled.", "check_against_measurements": "We found no measured level of an identified defect in an amorphous nitride. In HSE06, eleven vertical levels in amorphous oxides were 0.9 eV from measured absorption, photoemission and detrapping energies (root mean square), which misses our bar of 0.6, though an absorption also has the attraction that these leave out. The error in a change was 1.2 eV, against 2.1 for predicting none. HSE06's thermodynamic levels in two silicate glasses failed against redox potentials in melts: under 80% of pairs were in order, and changes were worse than predicting none. A melt compensates each charge and these cells don't, and the errors follow the defect's charge, by about 1 eV for each unit.", "warnings": [], "definitions": "A level is the Fermi level at which two relaxed charges are equal in energy, whatever barrier lies between them. A vertical level keeps the atoms of its first charge, and has no attraction between electron and hole. Each method's edges are its own highest filled and lowest empty levels of the same cell with nothing added. They can be tail states, and they and the film's own traps can lie on the miscoordinated atoms that a fast quench leaves. U is the level at which a charge gains an electron less that at which it loses one. It is given only at sites where every carrier is on or beside the defect, and the spin on the Pb changes in both steps with no bond between anions made or broken, so its mean needn't be the difference of the mean levels. A carrier counts as spread if under about half of it lies in a sphere of 15 atoms' volume. So small a cell can't hold a shallow, hydrogen-like state. A state with no unpaired electron is spin-restricted. Each method has its own state of each charge, which is the lowest that it found, except that one with a spread carrier has to be 0.7 eV lower to count, and one with a carrier trapped elsewhere 0.5 eV. Charges that weren't tried can be lower, as the film itself can trap further carriers. A bond is any contact within 0.45 Å of the covalent radii's sum that no third atom bridges at over 80°. Formation energies have the Fermi level at the method's own valence edge, and exchange atoms with fcc Pb and Si. They leave out what the glass itself gained, where undoing the defect shows a gain. If the Pb held all the change, its formal valence would be the charge plus 4. An atom's spin or share is that in its Voronoi cell.", "charges_tried": ["+1", "0", "−1", "−2"], "site": "2 of 6", "place_angstrom": [4.6, 3.12, 10.29], "bonds_of_the_Si_that_was_there_in_r2scan": "O at 1.60, N at 1.67, N at 1.75, N at 1.78 Å", "the_host_cells_atoms_by_number_of_bonds_in_r2scan": {"N": {"3": 44}, "O": {"2": 21, "3": 1}, "Si": {"4": 43, "5": 1}}, "structure_before_relaxing_made_from_the_r2scan_host": {"lattice_angstrom": [[11.263, -0.016, 0.034], [-0.017, 10.903, 0.056], [0.034, 0.056, 10.665]], "positions_angstrom": {"N1": [6.02, 0.72, 3.54], "N2": [8.65, 7.94, 7.77], "N3": [4.71, 7.51, 4.01], "N4": [7.74, 3.04, 8.18], "N5": [6.32, 3.41, 5.76], "N6": [2.37, 7.29, 5.45], "N7": [6.5, 10.7, 0.97], "N8": [9.62, 5.68, 1.91], "N9": [10.69, 3.6, 8.2], "N10": [6.73, 6.62, 5.93], "N11": [1.25, 10.53, 1.09], "N12": [2.36, 8.03, 0.31], "N13": [1.79, 3.39, 8.07], "N14": [4.74, 6.95, 9.86], "N15": [2.64, 7.97, 8.29], "N16": [6.69, 5.69, 8.48], "N17": [4.61, 8.49, 6.54], "N18": [7.08, 6.24, 0.83], "N19": [3.99, 10.61, 2.2], "N20": [11.16, 1.14, 9.6], "N21": [6.16, 3.87, 10.51], "N22": [10.05, 3.63, 3.53], "N23": [0.13, 8.1, 6.72], "N24": [7.45, 0.67, 6.04], "N25": [9.88, 1.01, 4.5], "N26": [3.45, 3.3, 0.99], "N27": [0.91, 2.76, 0.24], "N28": [10.05, 10.53, 7.37], "N29": [9.3, 9.41, 5.38], "N30": [0.41, 9.38, 9.29], "N31": [7.08, 8.58, 10.02], "N32": [9.05, 10.04, 9.87], "N33": [0.37, 3.45, 5.36], "N34": [3.88, 5.75, 7.33], "N35": [4.93, 4.99, 4.56], "N36": [2.87, 6.47, 2.73], "N37": [0.07, 6.18, 4.13], "N38": [4.34, 9.75, 10.13], "N39": [4.14, 2.52, 3.79], "N40": [4.3, 4.11, 8.98], "N41": [4.5, 10.82, 5.25], "N42": [9.05, 2.83, 6.14], "N43": [6.81, 9.15, 4.66], "N44": [0.33, 7.7, 1.61], "O45": [0.87, 5.58, 6.73], "O46": [2.13, 9.99, 6.81], "O47": [8.67, 4.71, 10.08], "O48": [5.34, 8.25, 1.4], "O49": [2.15, 9.01, 3.32], "O50": [10.62, 1.09, 1.84], "O51": [9.45, 7.24, 10.31], "O52": [1.65, 5.37, 0.57], "O53": [4.24, 11.06, 7.78], "O54": [6.55, 0.19, 8.98], "O55": [9.15, 7.69, 3.39], "O56": [7.66, 3.94, 2.01], "O57": [3.64, 3.22, 6.32], "O58": [5.13, 4.85, 2.14], "O59": [8.9, 5.35, 7.1], "O60": [8.79, 10.11, 2.89], "O61": [8.21, 1.54, 2.19], "O62": [2.38, 0.68, 3.57], "O63": [4.5, 1.57, 9.88], "O64": [5.68, 2.27, 1.63], "O65": [7.86, 5.13, 4.17], "O66": [1.39, 3.97, 2.74], "Si67": [9.17, 3.78, 7.54], "Si68": [4.98, 9.83, 1.1], "Si69": [5.76, 7.96, 5.31], "Si70": [3.78, 10.08, 6.59], "Si71": [7.27, 4.25, 9.29], "Si72": [7.35, 10.28, 10.2], "Si73": [10.47, 6.95, 2.75], "Si74": [2.31, 10.43, 2.49], "Si75": [4.16, 0.69, 3.67], "Si76": [7.44, 2.35, 6.53], "Si77": [3.55, 8.22, 9.74], "Si78": [7.74, 6.49, 7.34], "Si79": [1.84, 6.79, 1.35], "Si80": [8.65, 8.37, 9.45], "Si81": [8.77, 5.95, 0.44], "Si82": [2.97, 7.76, 3.92], "Si83": [6.52, 4.7, 1.21], "Si84": [6.26, 10.78, 5.0], "Si85": [4.7, 3.4, 5.12], "Si86": [1.82, 3.86, 1.15], "Si87": [3.39, 7.29, 6.86], "Si88": [8.44, 8.99, 4.02], "Si89": [8.8, 4.58, 2.96], "Si90": [10.44, 10.63, 9.03], "Si91": [3.3, 4.08, 7.65], "Si92": [0.54, 2.77, 9.19], "Si93": [6.69, 1.04, 2.08], "Si94": [9.17, 0.13, 5.87], "Si95": [4.92, 0.19, 9.16], "Si96": [4.42, 5.98, 3.3], "Si97": [4.96, 5.7, 8.7], "Si98": [6.57, 5.06, 5.15], "Si99": [0.39, 1.11, 0.57], "Si100": [9.43, 0.71, 2.86], "Si101": [6.05, 7.44, 0.16], "Si102": [0.29, 4.42, 3.88], "Si103": [0.62, 4.0, 6.96], "Si104": [0.92, 8.96, 0.34], "Si105": [0.73, 6.83, 5.68], "Si106": [1.29, 8.92, 7.8], "Si107": [9.85, 8.82, 6.84], "Si108": [4.48, 3.11, 2.29], "Si109": [10.15, 2.64, 4.91], "Pb110": [4.6, 3.12, 10.29]}}, "gap_in_hse06_ev": 4.63, "gap_in_r2scan_ev": 3.67, "levels": [{"charges": "+1/0", "above_valence_edge_in_hse06_ev": -0.08, "below_conduction_edge_in_hse06_ev": 4.71, "above_valence_edge_in_r2scan_ev": -0.15, "notes_on_hse06": ["Here it lies below the valence edge, so charge +1 is at best metastable.", "Here the spin changes on the atoms beside the Pb, and hardly on the Pb itself."]}, {"charges": "0/−1", "above_valence_edge_in_hse06_ev": 2.86, "below_conduction_edge_in_hse06_ev": 1.77, "above_valence_edge_in_r2scan_ev": 2.03}, {"charges": "−1/−2", "above_valence_edge_in_hse06_ev": 2.28, "below_conduction_edge_in_hse06_ev": 2.35, "above_valence_edge_in_r2scan_ev": 1.58}, {"charges": "0/−2", "above_valence_edge_in_hse06_ev": 2.57, "below_conduction_edge_in_hse06_ev": 2.06, "above_valence_edge_in_r2scan_ev": 1.81}], "vertical_levels": [{"from_charge": "+1", "to_charge": "0", "above_valence_edge_in_hse06_ev": 2.7, "below_conduction_edge_in_hse06_ev": 1.93}, {"from_charge": "0", "to_charge": "−1", "above_valence_edge_in_hse06_ev": 4.55, "below_conduction_edge_in_hse06_ev": 0.08}, {"from_charge": "−1", "to_charge": "0", "above_valence_edge_in_hse06_ev": 1.12, "below_conduction_edge_in_hse06_ev": 3.51}, {"from_charge": "−1", "to_charge": "−2", "above_valence_edge_in_hse06_ev": 3.94, "below_conduction_edge_in_hse06_ev": 0.69}, {"from_charge": "−2", "to_charge": "−1", "above_valence_edge_in_hse06_ev": 1.21, "below_conduction_edge_in_hse06_ev": 3.42}], "u_by_charge_in_hse06_ev": {"−1": -0.58}, "states_in_hse06": [{"charge": "+1", "unpaired_electrons": 1, "carriers": "on or beside the defect", "formation_energy_in_r2scan_ev": 7.58, "correction_included_in_hse06_ev": 0.48, "bonds_of_the_added_Pb": "N at 2.20, N at 2.31, Si at 2.94 Å", "new_bonds_between_anions": ["N40–O63 at 1.32 Å"], "atoms_with_most_spin": [{"atom": "N40", "spin": 0.67, "from_the_added_atom_angstrom": 2.3, "bonds": "O at 1.32, Si at 1.77, Pb at 2.31 Å"}, {"atom": "O63", "spin": 0.22, "from_the_added_atom_angstrom": 2.8, "bonds": "N at 1.32, Si at 1.77 Å"}], "other_minima": [{"uncorrected_energy_over_this_in_hse06_ev": -0.48, "unpaired_electrons": 1, "carriers": "some trapped elsewhere in the film"}, {"uncorrected_energy_over_this_in_hse06_ev": -0.4, "unpaired_electrons": 1, "carriers": "some trapped elsewhere in the film"}, {"uncorrected_energy_over_this_in_hse06_ev": 0.15, "unpaired_electrons": 1}], "unpaired_electrons_tried_in_either_method": [1], "starts": {"HSE06": 4, "r²SCAN": 23}, "largest_force_ev_per_angstrom": 0.02, "relaxed_positions_of_atoms_that_moved_over_0.15_angstrom": {"N6": [2.48, 7.13, 5.54], "N7": [6.55, 10.89, 0.86], "N10": [6.83, 6.57, 5.83], "N14": [4.83, 7.1, 10.0], "N16": [6.85, 5.88, 8.43], "N17": [4.67, 8.27, 6.53], "N19": [3.91, 10.74, 2.05], "N21": [5.82, 4.43, 10.12], "N22": [9.9, 3.67, 3.6], "N26": [3.16, 3.23, 1.24], "N34": [4.01, 5.47, 7.82], "N38": [4.47, 9.88, 10.06], "N40": [4.19, 2.7, 8.92], "N41": [4.49, 10.65, 5.13], "O48": [5.44, 8.47, 1.47], "O50": [10.45, 1.11, 1.83], "O53": [4.42, 10.8, 7.63], "O54": [6.83, 0.08, 8.85], "O56": [7.61, 3.99, 1.68], "O61": [8.15, 1.69, 2.37], "O63": [5.2, 1.87, 8.77], "O64": [5.67, 2.39, 1.48], "O65": [7.65, 5.02, 3.94], "O66": [1.16, 4.09, 2.8], "Si68": [5.05, 9.98, 1.05], "Si70": [3.83, 9.86, 6.47], "Si71": [7.29, 4.39, 9.19], "Si72": [7.51, 10.31, 10.22], "Si78": [7.85, 6.53, 7.23], "Si83": [6.37, 4.79, 1.01], "Si86": [1.65, 3.93, 1.28], "Si87": [3.49, 7.05, 7.01], "Si89": [8.68, 4.51, 2.81], "Si91": [3.42, 3.8, 7.76], "Si95": [5.22, 0.11, 8.89], "Si97": [5.25, 5.76, 9.04], "Si99": [0.22, 1.1, 0.61], "Si101": [6.15, 7.6, 0.29], "Si102": [0.13, 4.49, 3.97], "Pb110": [3.09, 1.53, 10.58]}}, {"charge": "0", "unpaired_electrons": 0, "lowest_of_the_charges_tried_at_fermi_levels": "below 2.57 eV", "formation_energy_in_r2scan_ev": 7.43, "bonds_of_the_added_Pb": "O at 1.99, N at 2.01, N at 2.08, N at 2.09, O at 2.41 Å", "other_minima": [{"uncorrected_energy_over_this_in_hse06_ev": 1.39, "unpaired_electrons": 0}], "unpaired_electrons_tried_in_either_method": [0], "starts": {"HSE06": 2, "r²SCAN": 17}, "largest_force_ev_per_angstrom": 0.028, "relaxed_positions_of_atoms_that_moved_over_0.15_angstrom": {"N3": [4.65, 7.36, 4.05], "N10": [6.65, 6.48, 5.86], "N18": [7.29, 6.36, 0.68], "N21": [6.4, 3.93, 10.54], "N26": [3.4, 3.48, 1.55], "N27": [1.04, 2.72, 0.31], "N35": [5.01, 4.6, 4.01], "N38": [4.39, 9.59, 10.13], "N39": [4.12, 2.24, 4.02], "N40": [4.53, 4.05, 8.77], "N41": [4.52, 10.65, 5.25], "O47": [8.84, 4.79, 9.98], "O51": [9.55, 7.36, 10.21], "O54": [6.43, 0.3, 9.03], "O56": [7.6, 4.07, 2.08], "O57": [3.5, 3.36, 6.26], "O58": [5.21, 5.47, 1.75], "O63": [4.01, 1.18, 10.02], "O64": [5.68, 2.4, 1.85], "O66": [1.28, 4.02, 2.88], "Si75": [4.15, 0.51, 3.7], "Si81": [8.93, 6.02, 0.34], "Si83": [6.61, 4.91, 1.15], "Si85": [4.66, 3.26, 5.2], "Si86": [1.77, 3.87, 1.35], "Si95": [4.8, 0.07, 9.18], "Si96": [4.43, 6.0, 3.06], "Si98": [6.59, 4.95, 5.0], "Si108": [4.55, 3.17, 2.74], "Pb110": [4.53, 3.04, 10.5]}}, {"charge": "−1", "unpaired_electrons": 1, "carriers": "on or beside the defect", "formation_energy_in_r2scan_ev": 9.46, "correction_included_in_hse06_ev": 0.1, "bonds_of_the_added_Pb": "N at 2.10, O at 2.17, N at 2.19, N at 2.26, O at 2.54 Å", "atoms_with_most_spin": [{"atom": "Pb110", "spin": 0.34}, {"atom": "O63", "spin": 0.28, "from_the_added_atom_angstrom": 2.2, "bonds": "Si at 1.60, Pb at 2.17 Å"}, {"atom": "N26", "spin": 0.14, "from_the_added_atom_angstrom": 2.3, "bonds": "Si at 1.65, Si at 1.67, Pb at 2.26 Å"}], "other_minima": [{"uncorrected_energy_over_this_in_hse06_ev": 0.18, "unpaired_electrons": 1}], "unpaired_electrons_tried_in_either_method": [1], "starts": {"HSE06": 2, "r²SCAN": 20}, "largest_force_ev_per_angstrom": 0.026, "relaxed_positions_of_atoms_that_moved_over_0.15_angstrom": {"N3": [4.67, 7.33, 3.95], "N7": [6.49, 10.85, 1.04], "N10": [6.66, 6.44, 5.82], "N17": [4.57, 8.22, 6.4], "N18": [7.23, 6.34, 0.64], "N21": [6.36, 3.85, 10.48], "N26": [3.39, 3.46, 1.61], "N31": [7.07, 8.74, 9.99], "N35": [4.95, 4.6, 4.07], "N39": [4.06, 2.25, 4.1], "N40": [4.16, 4.27, 9.23], "N41": [4.5, 10.63, 5.26], "O46": [2.25, 9.98, 6.91], "O47": [8.82, 4.81, 9.92], "O51": [9.51, 7.39, 10.23], "O53": [4.88, 10.28, 7.68], "O54": [6.49, 0.45, 9.16], "O56": [7.71, 4.06, 1.89], "O57": [3.76, 3.16, 6.55], "O58": [5.23, 5.41, 1.77], "O61": [8.21, 1.63, 2.36], "O62": [2.33, 0.52, 3.65], "O63": [3.91, 1.33, 8.9], "O64": [5.77, 2.53, 2.04], "O66": [1.22, 4.07, 2.83], "Si69": [5.74, 7.79, 5.22], "Si70": [3.87, 9.8, 6.56], "Si72": [7.34, 10.43, 10.24], "Si75": [4.11, 0.54, 3.75], "Si81": [8.88, 6.02, 0.32], "Si83": [6.57, 4.83, 1.07], "Si85": [4.69, 3.23, 5.28], "Si86": [1.8, 3.89, 1.33], "Si87": [3.36, 7.14, 6.85], "Si91": [3.33, 4.06, 7.83], "Si93": [6.67, 1.15, 2.22], "Si95": [4.88, 0.08, 9.02], "Si96": [4.4, 5.95, 3.03], "Si98": [6.58, 4.93, 4.96], "Si102": [0.19, 4.51, 3.97], "Si108": [4.49, 3.19, 2.81], "Pb110": [4.53, 2.65, 10.51]}}, {"charge": "−2", "unpaired_electrons": 0, "carriers": "on or beside the defect", "lowest_of_the_charges_tried_at_fermi_levels": "above 2.57 eV", "formation_energy_in_r2scan_ev": 11.04, "correction_included_in_hse06_ev": 0.61, "bonds_of_the_added_Pb": "O at 2.08, N at 2.18, N at 2.30 Å", "other_minima": [{"uncorrected_energy_over_this_in_hse06_ev": 0.23, "unpaired_electrons": 0}], "unpaired_electrons_tried_in_either_method": [0, 2], "starts": {"HSE06": 2, "r²SCAN": 30}, "largest_force_ev_per_angstrom": 0.027, "relaxed_positions_of_atoms_that_moved_over_0.15_angstrom": {"N14": [4.76, 6.84, 9.97], "N18": [7.14, 6.3, 0.97], "N21": [6.0, 4.28, 10.35], "N22": [9.91, 3.67, 3.59], "N26": [3.14, 3.17, 1.21], "N27": [0.66, 2.87, 0.28], "N31": [7.21, 8.46, 10.09], "N32": [9.2, 9.9, 9.94], "N33": [0.24, 3.51, 5.4], "N38": [4.48, 9.65, 10.04], "N40": [4.18, 3.85, 8.91], "O51": [9.55, 7.12, 10.29], "O53": [4.45, 10.98, 7.69], "O54": [6.86, -0.24, 8.76], "O57": [3.47, 3.27, 6.19], "O63": [5.29, 1.36, 9.79], "O65": [7.71, 5.11, 4.1], "O66": [1.18, 4.08, 2.82], "Si72": [7.49, 10.14, 10.22], "Si80": [8.75, 8.25, 9.46], "Si86": [1.65, 3.89, 1.27], "Si95": [5.26, -0.01, 9.02], "Si97": [5.01, 5.36, 9.01], "Si102": [0.13, 4.5, 3.95], "Pb110": [3.34, 2.08, 9.89]}}]}